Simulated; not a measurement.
{"formula": "MgAgAu2", "space_group": "Fm-3m", "property": "Bader charges", "method": {"name": "r²SCAN, with Bader's analysis of the density", "program": "our DFT code", "known_error": "In our tests on over 100 crystals, our DFT code's and VASP's mean charges of an element differed by 0.01 e in the median, and by about 0.3 e at most, in perchlorates, where our DFT code's match a calculation with all the electrons."}, "notes": ["A Bader charge is not an oxidation state: in a salt it's usually smaller, and in an alloy it also counts how the atoms share the space.", "Our own script averages the atoms' charges, and gives any maximum of the density on a bond between two like atoms of a non-metal or metalloid to those atoms.", "Electrons between the atoms, as in an electride, count as an atom's unless the density has a maximum there.", "The values leave out spin–orbit coupling."], "values": {"mean_charges_e": {"Mg": 1.64, "Ag": 0.09, "Au": -0.86}, "mean_basin_volumes_Å3": {"Mg": 5.7, "Ag": 16.6, "Au": 23.8}}, "structure": {"cell": {"a": 6.539}, "sites": [["Mg", "4a", 0, 0, 0], ["Ag", "4b", 0.5, 0.5, 0.5], ["Au", "8c", 0.25, 0.25, 0.25]], "relaxed_in": "r²SCAN", "starting_structure": "a calculated one from the Alexandria database"}, "ground_state": {"method": "r²SCAN", "program": "our DFT code", "energy_above_hull_meV_per_atom": 22, "magnetic_order": "none"}, "notes_on_the_results": {"notes": ["The remaining notes are on the crystal's structure and ground state.", "Another structure of this formula, one from Alexandria in space group Pmmn, lies 20 meV per atom below the crystal."]}, "run_times": {"this_property": ["Our DFT code, r²SCAN single point with Bader charges (4 atoms, 15×15×15 k-mesh): 13 s on 4 vCPUs (Intel Xeon)."]}}